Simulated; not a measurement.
{"formula": "ScZr2As3", "space_group": "C2/m", "property": "orbital make-up of the electronic states", "method": {"name": "r²SCAN, with Löwdin's projections of the states", "program": "our DFT code", "known_error": "In our tests on 61 crystals, our DFT code and VASP agreed within 0.05 eV on a centre and 1 point on a share nine times in ten, but another choice of orbitals often changes a share by 10 to 60% of itself, and typically moves a centre by 0.1 eV, or by 0.3 for an early metal's d and 0.7 for a metal's p."}, "notes": ["Our DFT code projects the states on free atoms' orbitals, made orthogonal by Löwdin's method, and our own script averages over energy, so counts and shares are approximate.", "A shell's centre is the mean energy of the middle 80% of its filled states, over all its element's atoms, and its marks are the means around their 10% and 90% points. Its count includes its share of the bonds, so a formally empty shell has one too.", "Energies are from the Fermi level, and states are counted down to −17 eV. A shell may have gaps between its marks, so its centre is a mean and needn't be a level. Weight in a distant band can pull a mark far out, and the centre too.", "Densities of states are of both spins, and are converged to about 5%, except beside narrow peaks and in dips. Those at the Fermi level are averaged over about 0.1 eV, so beside a steep edge they take in its tail.", "The rest of the states lies in shells that aren't named, such as most elements' outer s, or in no orbital, as between the atoms. Most metals' empty p shells aren't projected on, so their neighbours' counts and shares take in part of that weight.", "The d shell of Sc is wide enough to take in part of the neighbours' states, so its weight in the filled states and at the Fermi level can be too high."], "values": {"filled_shells": {"Sc 3d": {"electrons_per_atom": 1.8, "centre_eV": -2.71, "lower_mark_eV": null, "upper_mark_eV": -0.6}, "Zr 4d": {"electrons_per_atom": 3.0, "centre_eV": -2.89, "lower_mark_eV": null, "upper_mark_eV": -0.5}, "As 4s": {"electrons_per_atom": 1.6, "centre_eV": -11.32, "lower_mark_eV": -11.9, "upper_mark_eV": -10.2}, "As 4p": {"electrons_per_atom": 3.9, "centre_eV": -3.33, "lower_mark_eV": -4.9, "upper_mark_eV": -2.0}}, "states_at_the_fermi_level_per_eV_per_atom": 0.35, "mean_states_per_eV_per_atom_in_ranges_from_the_fermi_level": {"−1.5 to 0 eV": 0.26, "−0.3 to 0 eV": 0.34, "0 to 0.3 eV": 0.43, "0 to 1.5 eV": 0.68}, "shares_at_the_fermi_level_percent": {"Zr 4d": 64, "Sc 3d": 20, "As 4p": 11, "the rest": 5}, "states_at_the_fermi_level_per_eV_per_atom_of_its_element": {"Sc 3d": 0.41, "Zr 4d": 0.67, "As 4s": 0.003, "As 4p": 0.078}}, "structure": {"cell": {"a": 14.672, "b": 3.852, "c": 9.341, "beta": 107.24}, "sites": [["Sc", "2a", 0, 0, 0], ["Sc", "2d", 0, 0.5, 0.5], ["Zr", "4i", 0.1693, 0, 0.8368], ["Zr", "4i", 0.3313, 0, 0.6643], ["As", "4i", 0.0278, 0, 0.3048], ["As", "4i", 0.3065, 0, 0.3611], ["As", "4i", 0.3619, 0, 0.9724]], "relaxed_in": "r²SCAN", "starting_structure": "a calculated one from the Alexandria database"}, "ground_state": {"method": "r²SCAN", "program": "our DFT code", "energy_above_hull_meV_per_atom": 63, "magnetic_order": "none"}, "notes_on_the_results": {"notes": ["Part of Sc 3d lies far down, among the s bands, which pull its lower mark down to −7.6 eV, so that isn't given as a value.", "Part of Zr 4d lies far down, among the s bands, which pull its lower mark down to −7.7 eV, so that isn't given as a value.", "Within 1.5 eV of the Fermi level the density of states, per eV and atom and averaged over about 0.1 eV, is highest (1.00) at +1.40 eV. Within 1.5 eV of the Fermi level it is lowest (0.12) at −1.30 eV."]}, "run_times": {"this_property": ["Our DFT code, r²SCAN single point with density of states (12 atoms, 400 k-points, 2,592-point k-mesh for the density of states): 97 s on 16 vCPUs (AMD EPYC)."]}}